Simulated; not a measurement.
{"material": "Ni₃Al on β-Ga₂O₃(001)", "family": "contacts to zinc oxide and gallium oxide", "design": {"semiconductor": "beta-Ga2O3", "face": "(001)", "contact": "Ni3Al"}, "name": "Ni₃Al on β-Ga₂O₃(001)", "semiconductor": "beta-Ga2O3", "semiconductor_face": "(001)", "contact": "Ni3Al", "contact_structure": "Cu₃Au type", "contact_space_group": "Pm-3m", "spin": "parallel moments", "terminating_element": null, "segregated_element": null, "method": "Periodic cells of alternating semiconductor and contact, each with two interfaces and its own orientation of the contact, which takes the strain. The learned potential PET-MAD chose each cell's endings and arrangement. The DFT code then relaxed all but the semiconductor's middle in r²SCAN (PAW, 480 eV). A barrier joins r²SCAN's Fermi level to the bulk's HSE06 band edges through the electrostatic potential in that middle. It and the interface energy are means of the cell's two interfaces. The interface energy is against the bulk semiconductor and the strained contact, whose strain energy is the learned potential's, at the chemical potentials given, which are in the middle of any range that is left free, and against the pure element for any added atoms. That with no reservoir has each cell at the potentials that favour it least, of those that the two crystals allow. A relaxation has settled once its forces are under 0.12 eV/Å and the next step promises under 0.03 eV, or once they are under 0.35 eV/Å and two steps have gained under 0.03 eV.", "check_against_measurements": {"summary": "This method failed its comparison with measurements on such contacts. Against published electron barriers of 28 contacts on ZnO and β-Ga₂O₃, it was 0.57 eV off (root mean square), and 0.28 eV too low on average. The difference between two contacts was 0.75 eV off, which is worse than the 0.25 eV of predicting none, as it makes barriers vary with the metal far more than measured ones do. Compounds and interface energies are unchecked. That comparison came before the search was made to favour stoichiometric faces, and a rerun of most of its cases was still worse than predicting none. The calculated gaps of ZnO and β-Ga₂O₃ are only 2.50 and 4.19 eV, against a measured 3.35 (as quoted in Allen's thesis, University of Canterbury, 2008) and 4.88 (as quoted by Mock et al., Physical Review B 96, 245205, 2017), so hole barriers are probably too low. So these values are this method's, and aren't known to be a real contact's.", "properties": {}}, "notes": ["every interface is clean and at 0 K; the search lets the outer 3 to 4 Å of each crystal mix, which for a reactive metal can take up most or all of the contact, as that may be only 11 Å thick", "the search is short and can miss the lowest arrangement, and the barriers have no image lowering or band bending", "the k-mesh is shifted to leave out the zone's centre, so states at a band's very edge aren't sampled; a negative barrier means that the Fermi level lies in the band, and its size is rough", "in choosing the cells, any more or less O than a stoichiometric face has was priced at whichever end of the semiconductor's range of chemical potentials favours it least", "the learned potential has no spin; in r²SCAN the moments were set parallel and no other order was tried, though the real crystal may be antiferromagnetic or nonmagnetic"], "caution": "Some of these results are doubtful; see the notes after them.", "electron_barrier_eV": 0.13, "hole_barrier_eV": 4.05, "hse06_band_gap_eV": 4.19, "interface_energy_J_per_m2": 0.51, "interface_energy_with_no_reservoir_J_per_m2": 1.61, "values_are": "means over the cells", "cells_without_a_result": 0, "barrier_standard_error_eV": 0.3, "barrier_standard_error_is": "from the difference between a cell's two interfaces", "chemical_potentials_against_the_elements_eV": {"Ga": -2.61, "O": -1.74, "Ni": -0.28, "Al": -0.85}, "cells": [{"contact_face": "(110)", "contact_strains_percent": [6.6, -0.6], "area_angstrom2": 74.5, "formula": "Al27Ga64Ni63O99", "electron_barrier_eV": 0.13, "hole_barrier_eV": 4.05, "interface_energy_J_per_m2": 0.51, "rough_electron_barriers_at_the_semiconductors_upper_and_lower_faces_from_the_field_in_its_middle_eV": [0.43, -0.17], "k_mesh": [4, 2, 1], "largest_force_eV_per_angstrom": 0.109, "relaxation_settled": true, "thickest_mixed_layer_angstrom": 2.7, "contact_atoms": 90, "contact_atoms_over_3.6_angstrom_from_the_semiconductors": 58, "structure_from_the_learned_potential": {"lattice_angstrom": [[-1.519, 6.128, 0.0], [-12.153, 0.0, 0.0], [0.965, -1.927, 37.645]], "species": ["Al", "Al", "Al", "Ni", "Ni", "Ni", "Al", "Ni", "Ni", "Ni", "Ni", "Ni", "Ni", "Ni", "Ni", "Ni", "Ni", "Al", "Ni", "Al", "Ni", "Al", "Al", "Al", "Ni", "Ga", "O", "O", "O", "O", "Ga", "Ga", "Ga", "O", "O", "O", "O", "Ga", "Ga", "Ga", "Ga", "Al", "O", "O", "O", "O", "O", "O", "O", "O", "Ga", "Ga", "Ga", "Ga", "O", "O", "O", "O", "Ga", "Ga", "Ga", "Ga", "O", "O", "O", "O", "O", "O", "O", "O", "Ga", "Ga", "Ga", "Ga", "O", "O", "O", "O", "Ga", "Ga", "Ga", "Ga", "O", "O", "O", "O", "O", "O", "O", "O", "Ga", "Ga", "Ga", "Ga", "O", "O", "O", "O", "Ga", "Ga", "Ga", "Ga", "O", "O", "O", "O", "O", "O", "O", "O", "Ga", "Ga", "Ga", "Ga", "O", "O", "O", "O", "Ga", "Ga", "Ga", "Ga", "O", "O", "O", "O", "O", "O", "O", "O", "Ga", "Ga", "Ga", "Ga", "O", "O", "O", "O", "Ga", "Ga", "Ga", "Ga", "O", "O", "O", "O", "O", "O", "O", "O", "Ga", "Ga", "Ga", "Ga", "O", "O", "O", "O", "Ga", "Ga", "Ga", "Ga", "O", "O", "O", "O", "O", "O", "O", "O", "Ga", "Ga", "Ga", "Ga", "O", "Ga", "O", "O", "Ga", "O", "Ga", "Ga", "O", "O", "O", "O", "O", "O", "O", "Al", "Al", "Ni", "Al", "Al", "Ni", "Al", "Ni", "Ni", "Ni", "Ni", "Ni", "Ni", "Ni", "Ni", "Ni", "Al", "Ni", "Ni", "Al", "Ni", "Ni", "Al", "Al", "Ni", "Ni", "Ni", "Ni", "Ni", "Ni", "Ni", "Ni", "Al", "Ni", "Al", "Ni", "Al", "Ni", "Al", "Ni", "Ni", "Ni", "Ni", "Ni", "Ni", "Ni", "Ni", "Ni", "Al", "Ni", "Al", "Ni", "Al", "Ni", "Al", "Ni", "Ni", "Ni", "Ni", "Ni", "Ni", "Ni", "Ni", "Ni"], "cartesian_positions_angstrom": [[-3.272, 1.051, -15.283], [-10.053, 4.06, -15.202], [-6.676, 2.641, -15.177], [-2.278, 3.327, -15.215], [-10.973, 1.687, -15.176], [-7.624, 0.338, -15.123], [-13.435, 5.555, -14.981], [-5.791, 4.929, -14.938], [-12.132, 3.553, -14.012], [-0.98, 1.416, -14.011], [-3.55, 5.238, -13.911], [-8.844, 2.177, -13.9], [-11.179, 5.89, -13.876], [-8.079, 4.651, -13.839], [-5.54, 0.786, -13.826], [-4.479, 3.074, -13.798], [-3.122, 1.118, -13.025], [-2.167, 3.393, -12.894], [-6.828, 2.969, -12.772], [-10.893, 1.632, -12.718], [-10.136, 3.947, -12.68], [-7.658, 0.426, -12.561], [-5.917, 5.163, -12.446], [-0.865, 0.019, -12.122], [-12.494, 4.73, -12.055], [-4.984, 1.952, -11.78], [-11.308, 0.452, -11.326], [-4.514, -0.018, -10.796], [-7.611, 0.185, -10.765], [-1.56, 0.079, -10.543], [-7.574, 3.286, -10.56], [-10.706, 3.441, -10.415], [-1.524, 3.489, -10.295], [-3.094, 2.365, -9.934], [-5.806, 2.21, -9.953], [-9.136, 2.355, -9.947], [-12.197, 2.447, -9.754], [-6.089, 0.259, -9.604], [-3.048, 0.395, -9.551], [-12.213, 0.588, -9.436], [-8.985, 0.556, -9.432], [-4.468, 2.907, -8.965], [-7.556, 4.57, -8.948], [-10.644, 4.762, -8.951], [-1.544, 4.75, -8.816], [-4.582, 4.654, -8.766], [-10.617, 0.646, -8.218], [-4.53, 0.642, -8.188], [-7.505, 0.586, -8.142], [-1.573, 0.672, -8.064], [-12.143, 4.837, -7.509], [-9.122, 4.777, -7.499], [-6.078, 4.819, -7.449], [-3.035, 4.971, -7.382], [-3.216, 2.902, -7.288], [-5.926, 2.834, -7.302], [-9.087, 2.889, -7.178], [-12.151, 2.957, -7.1], [-7.549, 1.947, -6.852], [-10.637, 1.95, -6.821], [-1.563, 2.057, -6.83], [-4.546, 1.717, -6.658], [-1.513, 5.168, -6.277], [-10.618, 5.175, -6.317], [-7.572, 5.131, -6.322], [-4.593, 5.244, -6.258], [-10.631, 1.472, -5.06], [-7.554, 1.513, -5.085], [-4.563, 1.373, -4.952], [-1.562, 1.542, -5.08], [-1.519, 4.751, -4.484], [-10.634, 4.751, -4.484], [-7.596, 4.751, -4.484], [-4.557, 4.751, -4.484], [-12.153, 3.757, -4.196], [-9.115, 3.757, -4.196], [-6.076, 3.757, -4.196], [-3.038, 3.757, -4.196], [-12.153, 1.848, -3.866], [-9.115, 1.848, -3.866], [-6.076, 1.848, -3.866], [-3.038, 1.848, -3.866], [-1.519, 6.085, -3.178], [-10.634, 6.085, -3.178], [-7.596, 6.085, -3.178], [-4.557, 6.085, -3.178], [-10.634, 2.013, -2.462], [-7.596, 2.013, -2.462], [-4.557, 2.013, -2.462], [-1.519, 2.013, -2.462], [-10.634, 0.123, -1.775], [-7.596, 0.123, -1.775], [-4.557, 0.123, -1.775], [-1.519, 0.123, -1.775], [-12.153, 4.341, -1.445], [-9.115, 4.341, -1.445], [-6.076, 4.341, -1.445], [-3.038, 4.341, -1.445], [-10.634, 3.348, -1.156], [-7.596, 3.348, -1.156], [-4.557, 3.348, -1.156], [-1.519, 3.348, -1.156], [-12.153, 0.476, -0.616], [-9.115, 0.476, -0.616], [-6.076, 0.476, -0.616], [-3.038, 0.476, -0.616], [-10.634, 2.88, 0.616], [-7.596, 2.88, 0.616], [-4.557, 2.88, 0.616], [-1.519, 2.88, 0.616], [-12.153, 0.008, 1.156], [-9.115, 0.008, 1.156], [-6.076, 0.008, 1.156], [-3.038, 0.008, 1.156], [-12.153, 5.143, 1.445], [-9.115, 5.143, 1.445], [-6.076, 5.143, 1.445], [-3.038, 5.143, 1.445], [-12.153, 3.233, 1.775], [-9.115, 3.233, 1.775], [-6.076, 3.233, 1.775], [-3.038, 3.233, 1.775], [-12.153, 1.343, 2.462], [-9.115, 1.343, 2.462], [-6.076, 1.343, 2.462], [-3.038, 1.343, 2.462], [-10.634, 3.399, 3.178], [-7.596, 3.399, 3.178], [-4.557, 3.399, 3.178], [-1.519, 3.399, 3.178], [-10.634, 1.509, 3.866], [-7.596, 1.509, 3.866], [-4.557, 1.509, 3.866], [-1.519, 1.509, 3.866], [-12.153, 5.727, 4.196], [-9.115, 5.727, 4.196], [-6.076, 5.727, 4.196], [-3.038, 5.727, 4.196], [-10.634, 4.734, 4.484], [-7.596, 4.734, 4.484], [-4.557, 4.734, 4.484], [-1.519, 4.734, 4.484], [-12.151, 1.874, 5.051], [-9.115, 1.862, 5.064], [-6.077, 1.885, 5.015], [-3.038, 1.877, 5.028], [-10.647, 4.296, 6.302], [-7.623, 4.255, 6.256], [-4.543, 4.244, 6.241], [-1.491, 4.286, 6.279], [-6.077, 1.403, 6.756], [-3.037, 1.407, 6.782], [-12.147, 1.43, 6.823], [-9.116, 1.408, 6.84], [-4.562, 0.406, 7.108], [-7.587, 0.426, 7.164], [-1.516, 0.432, 7.151], [-10.636, 0.438, 7.196], [-6.078, 4.604, 7.341], [-3.02, 4.635, 7.378], [-9.139, 4.633, 7.431], [-12.145, 4.652, 7.478], [-6.081, 2.728, 8.07], [-3.012, 2.739, 8.097], [-12.141, 2.738, 8.184], [-9.136, 2.743, 8.192], [-4.558, 4.824, 8.732], [-7.622, 4.783, 8.774], [-1.501, 4.809, 8.859], [-10.617, 4.793, 8.979], [-4.543, 2.956, 9.437], [-7.631, 2.907, 9.493], [-1.505, 2.915, 9.54], [-10.644, 2.916, 9.628], [-4.53, 1.073, 9.821], [-6.086, 0.131, 9.836], [-7.639, 1.044, 9.923], [-1.467, 1.016, 9.979], [-3.016, 0.073, 9.97], [-10.586, 0.994, 10.038], [-13.623, 6.131, 10.166], [-10.591, 6.056, 10.444], [-6.094, 3.26, 10.562], [-3.058, 3.268, 10.632], [-12.182, 3.204, 10.802], [-9.096, 3.179, 10.925], [-7.382, 5.565, 11.58], [-4.58, 5.341, 11.612], [-1.582, 5.212, 11.852], [-6.086, 4.315, 11.946], [-3.175, 4.3, 12.073], [-9.249, 4.89, 12.139], [-12.38, 3.867, 12.425], [-9.097, 2.384, 12.604], [-9.9, 0.063, 12.79], [-5.787, 0.619, 12.952], [-4.72, 2.759, 13.261], [-6.979, 2.61, 13.906], [-11.243, 1.8, 13.893], [-1.52, 5.572, 13.894], [-10.488, 4.114, 13.937], [-7.93, 0.366, 13.941], [-3.51, 0.895, 14.048], [-2.53, 3.2, 14.099], [-5.956, 4.779, 14.248], [-8.245, 4.528, 15.028], [-12.544, 3.621, 15.096], [-3.729, 5.159, 15.099], [-1.266, 1.308, 15.07], [-9.134, 2.24, 15.113], [-5.701, 0.627, 15.256], [-11.603, 6.006, 15.204], [-4.719, 2.915, 15.483], [-10.356, 4.116, 16.385], [-7.896, 0.297, 16.382], [-1.583, 5.601, 16.31], [-11.297, 1.8, 16.355], [-3.463, 1.001, 16.42], [-2.499, 3.286, 16.482], [-6.969, 2.611, 16.396], [-5.975, 4.873, 16.558], [-12.5, 3.708, 17.617], [-11.577, 6.022, 17.607], [-3.758, 5.223, 17.567], [-1.295, 1.388, 17.59], [-5.701, 0.694, 17.65], [-4.733, 2.959, 17.796], [-9.121, 2.202, 17.584], [-8.179, 4.516, 17.586], [-11.285, 1.788, 18.805], [-10.343, 4.098, 18.839], [-2.531, 3.309, 18.895], [-1.593, 5.599, 18.782], [-5.992, 4.882, 18.919], [-3.493, 1.025, 18.857], [-7.877, 0.284, 18.82], [-6.944, 2.598, 18.862], [-1.308, 1.388, 20.023], [-12.509, 3.684, 20.116], [-4.749, 2.964, 20.218], [-3.79, 5.237, 20.004], [-8.178, 4.49, 20.059], [-5.698, 0.68, 20.057], [-11.564, 5.989, 20.036], [-9.109, 2.17, 20.027], [-1.585, 5.591, 21.222], [-11.27, 1.753, 21.239], [-3.522, 1.06, 21.326], [-2.542, 3.332, 21.317], [-6.956, 2.596, 21.321], [-6.012, 4.891, 21.331], [-10.323, 4.051, 21.29], [-7.872, 0.26, 21.259]]}, "structure_relaxed_in_r2scan": {"lattice_angstrom": [[-1.519, 6.128, 0.0], [-12.153, 0.0, 0.0], [0.995, -1.749, 37.695]], "species": ["Al", "Al", "Al", "Ni", "Ni", "Ni", "Al", "Ni", "Ni", "Ni", "Ni", "Ni", "Ni", "Ni", "Ni", "Ni", "Ni", "Al", "Ni", "Al", "Ni", "Al", "Al", "Al", "Ni", "Ga", "O", "O", "O", "O", "Ga", "Ga", "Ga", "O", "O", "O", "O", "Ga", "Ga", "Ga", "Ga", "Al", "O", "O", "O", "O", "O", "O", "O", "O", "Ga", "Ga", "Ga", "Ga", "O", "O", "O", "O", "Ga", "Ga", "Ga", "Ga", "O", "O", "O", "O", "O", "O", "O", "O", "Ga", "Ga", "Ga", "Ga", "O", "O", "O", "O", "Ga", "Ga", "Ga", "Ga", "O", "O", "O", "O", "O", "O", "O", "O", "Ga", "Ga", "Ga", "Ga", "O", "O", "O", "O", "Ga", "Ga", "Ga", "Ga", "O", "O", "O", "O", "O", "O", "O", "O", "Ga", "Ga", "Ga", "Ga", "O", "O", "O", "O", "Ga", "Ga", "Ga", "Ga", "O", "O", "O", "O", "O", "O", "O", "O", "Ga", "Ga", "Ga", "Ga", "O", "O", "O", "O", "Ga", "Ga", "Ga", "Ga", "O", "O", "O", "O", "O", "O", "O", "O", "Ga", "Ga", "Ga", "Ga", "O", "O", "O", "O", "Ga", "Ga", "Ga", "Ga", "O", "O", "O", "O", "O", "O", "O", "O", "Ga", "Ga", "Ga", "Ga", "O", "Ga", "O", "O", "Ga", "O", "Ga", "Ga", "O", "O", "O", "O", "O", "O", "O", "Al", "Al", "Ni", "Al", "Al", "Ni", "Al", "Ni", "Ni", "Ni", "Ni", "Ni", "Ni", "Ni", "Ni", "Ni", "Al", "Ni", "Ni", "Al", "Ni", "Ni", "Al", "Al", "Ni", "Ni", "Ni", "Ni", "Ni", "Ni", "Ni", "Ni", "Al", "Ni", "Al", "Ni", "Al", "Ni", "Al", "Ni", "Ni", "Ni", "Ni", "Ni", "Ni", "Ni", "Ni", "Ni", "Al", "Ni", "Al", "Ni", "Al", "Ni", "Al", "Ni", "Ni", "Ni", "Ni", "Ni", "Ni", "Ni", "Ni", "Ni"], "cartesian_positions_angstrom": [[-3.294, 0.884, -15.351], [-10.049, 3.912, -15.195], [-6.706, 2.446, -15.303], [-2.309, 3.188, -15.238], [-10.985, 1.579, -15.216], [-7.633, 0.158, -15.124], [-13.48, 5.443, -15.003], [-5.809, 4.748, -14.96], [-12.207, 3.452, -14.063], [-0.99, 1.319, -14.053], [-3.575, 5.142, -13.921], [-8.845, 2.0, -13.909], [-11.249, 5.805, -13.944], [-8.034, 4.508, -13.761], [-5.526, 0.641, -13.881], [-4.436, 2.951, -13.878], [-3.106, 1.053, -13.104], [-2.179, 3.322, -12.893], [-6.623, 2.806, -13.011], [-10.956, 1.525, -12.797], [-10.312, 3.93, -12.737], [-7.685, 0.185, -12.585], [-5.844, 5.111, -12.481], [-0.973, 0.001, -12.108], [-12.56, 4.706, -12.08], [-4.915, 1.786, -11.824], [-11.416, 0.444, -11.371], [-4.502, -0.157, -10.8], [-7.67, 0.149, -10.779], [-1.598, 0.098, -10.501], [-8.49, 2.948, -11.71], [-10.84, 3.536, -10.418], [-1.615, 3.502, -10.258], [-3.158, 2.401, -9.817], [-5.784, 2.064, -10.132], [-9.31, 2.307, -10.113], [-12.266, 2.47, -9.742], [-6.121, 0.198, -9.687], [-3.085, 0.426, -9.513], [-12.24, 0.613, -9.427], [-8.996, 0.6, -9.427], [-4.7, 2.939, -9.087], [-7.571, 4.735, -8.727], [-10.683, 4.8, -8.925], [-1.54, 4.784, -8.794], [-4.582, 4.662, -8.742], [-10.631, 0.694, -8.2], [-4.463, 0.712, -8.13], [-7.576, 0.671, -8.14], [-1.55, 0.677, -8.022], [-12.135, 4.882, -7.498], [-9.081, 4.859, -7.492], [-6.111, 4.931, -7.446], [-3.027, 4.955, -7.38], [-3.083, 2.985, -7.108], [-5.891, 2.87, -7.38], [-9.078, 2.953, -7.156], [-12.125, 2.998, -7.055], [-7.528, 2.015, -6.881], [-10.609, 1.995, -6.823], [-1.505, 2.051, -6.796], [-4.469, 1.846, -6.669], [-1.493, 5.231, -6.249], [-10.605, 5.206, -6.293], [-7.569, 5.225, -6.234], [-4.595, 5.247, -6.237], [-10.621, 1.505, -5.046], [-7.551, 1.576, -5.089], [-4.559, 1.438, -4.96], [-1.534, 1.528, -5.034], [-1.519, 4.751, -4.484], [-10.634, 4.751, -4.484], [-7.596, 4.751, -4.484], [-4.557, 4.751, -4.484], [-12.153, 3.757, -4.196], [-9.115, 3.757, -4.196], [-6.076, 3.757, -4.196], [-3.038, 3.757, -4.196], [-12.153, 1.848, -3.866], [-9.115, 1.848, -3.866], [-6.076, 1.848, -3.866], [-3.038, 1.848, -3.866], [-1.519, 6.085, -3.178], [-10.634, 6.085, -3.178], [-7.596, 6.085, -3.178], [-4.557, 6.085, -3.178], [-10.634, 2.013, -2.462], [-7.596, 2.013, -2.462], [-4.557, 2.013, -2.462], [-1.519, 2.013, -2.462], [-10.634, 0.123, -1.775], [-7.596, 0.123, -1.775], [-4.557, 0.123, -1.775], [-1.519, 0.123, -1.775], [-12.153, 4.341, -1.445], [-9.115, 4.341, -1.445], [-6.076, 4.341, -1.445], [-3.038, 4.341, -1.445], [-10.634, 3.348, -1.156], [-7.596, 3.348, -1.156], [-4.557, 3.348, -1.156], [-1.519, 3.348, -1.156], [-12.153, 0.476, -0.616], [-9.115, 0.476, -0.616], [-6.076, 0.476, -0.616], [-3.038, 0.476, -0.616], [-10.634, 2.88, 0.616], [-7.596, 2.88, 0.616], [-4.557, 2.88, 0.616], [-1.519, 2.88, 0.616], [-12.153, 0.008, 1.156], [-9.115, 0.008, 1.156], [-6.076, 0.008, 1.156], [-3.038, 0.008, 1.156], [-12.153, 5.143, 1.445], [-9.115, 5.143, 1.445], [-6.076, 5.143, 1.445], [-3.038, 5.143, 1.445], [-12.153, 3.233, 1.775], [-9.115, 3.233, 1.775], [-6.076, 3.233, 1.775], [-3.038, 3.233, 1.775], [-12.153, 1.343, 2.462], [-9.115, 1.343, 2.462], [-6.076, 1.343, 2.462], [-3.038, 1.343, 2.462], [-10.634, 3.399, 3.178], [-7.596, 3.399, 3.178], [-4.557, 3.399, 3.178], [-1.519, 3.399, 3.178], [-10.634, 1.509, 3.866], [-7.596, 1.509, 3.866], [-4.557, 1.509, 3.866], [-1.519, 1.509, 3.866], [-12.153, 5.727, 4.196], [-9.115, 5.727, 4.196], [-6.076, 5.727, 4.196], [-3.038, 5.727, 4.196], [-10.634, 4.734, 4.484], [-7.596, 4.734, 4.484], [-4.557, 4.734, 4.484], [-1.519, 4.734, 4.484], [-12.152, 1.857, 5.036], [-9.117, 1.85, 5.046], [-6.079, 1.868, 5.002], [-3.038, 1.859, 5.013], [-10.651, 4.282, 6.282], [-7.628, 4.244, 6.241], [-4.545, 4.236, 6.225], [-1.492, 4.278, 6.262], [-6.082, 1.384, 6.756], [-3.043, 1.387, 6.78], [-12.153, 1.416, 6.824], [-9.12, 1.402, 6.839], [-4.568, 0.382, 7.053], [-7.598, 0.403, 7.105], [-1.518, 0.41, 7.1], [-10.638, 0.42, 7.142], [-6.081, 4.585, 7.349], [-3.021, 4.616, 7.387], [-9.15, 4.614, 7.44], [-12.146, 4.637, 7.486], [-6.084, 2.717, 8.044], [-3.022, 2.728, 8.065], [-12.15, 2.725, 8.169], [-9.14, 2.73, 8.173], [-4.565, 4.818, 8.712], [-7.632, 4.776, 8.754], [-1.508, 4.801, 8.828], [-10.632, 4.776, 8.937], [-4.556, 2.941, 9.432], [-7.647, 2.894, 9.503], [-1.51, 2.9, 9.542], [-10.66, 2.899, 9.644], [-4.537, 1.048, 9.771], [-6.09, 0.107, 9.859], [-7.643, 1.021, 9.859], [-1.476, 0.996, 9.931], [-3.025, 0.052, 9.994], [-10.608, 0.975, 9.989], [-13.641, 6.107, 10.176], [-10.604, 6.057, 10.44], [-6.109, 3.272, 10.53], [-3.063, 3.249, 10.587], [-12.197, 3.202, 10.796], [-9.11, 3.15, 10.902], [-7.375, 5.539, 11.581], [-4.568, 5.281, 11.593], [-1.61, 5.173, 11.82], [-6.073, 4.264, 11.976], [-3.182, 4.214, 12.079], [-9.295, 4.89, 12.117], [-12.404, 3.846, 12.451], [-9.122, 2.377, 12.614], [-9.896, 0.028, 12.788], [-5.773, 0.589, 12.964], [-4.75, 2.738, 13.324], [-7.016, 2.601, 13.901], [-11.214, 1.786, 13.936], [-1.503, 5.555, 13.93], [-10.468, 4.083, 13.955], [-7.941, 0.368, 13.961], [-3.509, 0.878, 14.07], [-2.529, 3.196, 14.121], [-5.97, 4.771, 14.265], [-8.246, 4.533, 15.051], [-12.533, 3.608, 15.127], [-3.703, 5.171, 15.122], [-1.252, 1.312, 15.076], [-9.143, 2.242, 15.15], [-5.702, 0.672, 15.252], [-11.585, 5.988, 15.224], [-4.71, 2.96, 15.534], [-10.339, 4.125, 16.406], [-7.886, 0.314, 16.397], [-1.571, 5.612, 16.344], [-11.294, 1.804, 16.392], [-3.44, 1.031, 16.434], [-2.486, 3.312, 16.519], [-6.966, 2.646, 16.418], [-5.966, 4.918, 16.567], [-12.478, 3.727, 17.63], [-11.564, 6.039, 17.634], [-3.746, 5.241, 17.574], [-1.284, 1.409, 17.609], [-5.694, 0.733, 17.63], [-4.725, 2.986, 17.843], [-9.113, 2.226, 17.601], [-8.164, 4.544, 17.621], [-11.272, 1.8, 18.834], [-10.33, 4.116, 18.864], [-2.516, 3.315, 18.928], [-1.582, 5.609, 18.799], [-5.992, 4.901, 18.922], [-3.485, 1.036, 18.875], [-7.878, 0.299, 18.83], [-6.944, 2.613, 18.894], [-1.3, 1.386, 20.056], [-12.503, 3.688, 20.134], [-4.742, 2.968, 20.261], [-3.78, 5.238, 19.99], [-8.172, 4.501, 20.109], [-5.698, 0.691, 20.022], [-11.565, 5.998, 20.064], [-9.104, 2.181, 20.058], [-1.578, 5.614, 21.241], [-11.269, 1.779, 21.264], [-3.513, 1.06, 21.332], [-2.532, 3.34, 21.345], [-6.948, 2.605, 21.372], [-5.997, 4.887, 21.326], [-10.327, 4.072, 21.312], [-7.868, 0.263, 21.274]]}}], "notes_on_the_results": {"notes": ["in cell 1 one or more of the contact's atoms have at least four O neighbours, as in their oxide, which the mixed layer's thickness can miss; the barrier is that of this reacted interface", "at electron barriers under 0.31 eV the Fermi level is inside r²SCAN's own conduction band, whose electrons may hold the barrier up", "in its cell the two crystals have mixed, so the interface isn't abrupt: the barrier there is that of the mixed layer found, and not of the contact's own crystal and face, and the interface energy includes the heat of that reaction, as far as this thin cell and short search let it go", "the search could add or remove atoms at the chemical potentials given, as if from a reservoir, and the interface energy includes what that gained; had the two crystals been their only source, with pure elements left over, the same cells would give 1.61 J/m², or less if those elements reacted in turn", "the valence edge is the highest level on the k-mesh, without spin–orbit coupling, so the gap and the hole barrier may be a little over this method's converged values"]}, "run_times": ["structure search with the learned potential PET-MAD (253 atoms): 1,778 s on 16 vCPUs (AMD EPYC).", "r²SCAN relaxation (253 atoms): 1,474 s on 16 vCPUs (Intel Xeon).", "r²SCAN single point (253 atoms): 6,494 s on 60 vCPUs (Intel Xeon)."]}